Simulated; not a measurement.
{"material": "Zr₂Rh on Ge(111)", "family": "metallic compounds on silicon and germanium", "design": {"semiconductor": "Ge", "face": "(111)", "contact": "Zr2Rh"}, "name": "Zr₂Rh on Ge(111)", "semiconductor": "Ge", "semiconductor_face": "(111)", "contact": "Zr2Rh", "contact_structure": "relaxed from COD 1524522", "contact_space_group": "I4/mcm", "spin": "none, so any magnetic order is left out", "terminating_element": null, "segregated_element": null, "method": "Periodic cells of alternating semiconductor and contact, each with two interfaces and its own orientation of the contact, which takes the strain. The learned potential PET-MAD chose each cell's endings and arrangement. Our DFT code then relaxed all but the semiconductor's middle in r²SCAN (PAW, 480 eV). A barrier joins r²SCAN's Fermi level to the bulk's HSE06 band edges through the electrostatic potential in that middle, with spin–orbit coupling in the valence edge. It and the interface energy are means of the cell's two interfaces. The interface energy is against the bulk semiconductor and the strained contact, whose strain energy is the learned potential's, at the chemical potentials given, which are in the middle of any range that is left free, and against the pure element for any added atoms. That with no reservoir has each cell at the potentials that favour it least, of those that the two crystals allow. A relaxation has settled once its forces are under 0.12 eV/Å and the next step promises under 0.03 eV, or once they are under 0.35 eV/Å and two steps have gained under 0.03 eV.", "check_against_measurements": {"summary": "This method failed its comparison with measurements on such contacts. Against published barriers of 12 compound contacts on Si and Ge, half of them sputtered nitrides and most with one reading, it was 0.30 eV off (root mean square). The difference between two contacts was 0.36 eV off, which is worse than the 0.26 eV of predicting none, and had the right sign in only 7 of 18 pairs that differ by 0.2 eV or more. Three of the nitrides, including the worst miss, had an amorphous layer at the interface, which the calculation lacks, but it fails without them too. SiGe and interface energies are unchecked. So these values are this method's, and aren't known to be a real contact's.", "properties": {}}, "known_limit": "In the comparison with measurements, six of the seven contacts on Ge whose electron barriers were calculated under 0.35 eV measure 0.49 to 0.60 eV. So a low calculated electron barrier on Ge, or a high one for holes, is probably not a real contact's.", "notes": ["every interface is clean and at 0 K; the search lets the outer 3 to 4 Å of each crystal mix, which for a reactive metal can take up most or all of the contact, as that may be only 11 Å thick", "the search is short and can miss the lowest arrangement, and the barriers have no image lowering or band bending", "the k-mesh is shifted to leave out the zone's centre, so states at a band's very edge aren't sampled; a negative barrier means that the Fermi level lies in the band, and its size is rough", "VASP supplied the band edges' small steps from the k-mesh to the true extrema, and the spin–orbit shift"], "caution": "Some of these results are doubtful; see the notes after them.", "electron_barrier_eV": 0.48, "hole_barrier_eV": 0.17, "hse06_band_gap_eV": 0.65, "interface_energy_J_per_m2": -0.49, "interface_energy_with_no_reservoir_J_per_m2": -0.37, "values_are": "means over the cells", "cells_without_a_result": 0, "barrier_standard_error_eV": 0.1, "barrier_standard_error_is": "from these cells' scatter", "chemical_potentials_against_the_elements_eV": {"Ge": 0.0, "Zr": -0.44, "Rh": -0.89}, "cells": [{"contact_face": "(110)", "contact_strains_percent": [0.2, -6.2], "area_angstrom2": 97.6, "formula": "Ge110Rh25Zr57", "electron_barrier_eV": 0.68, "hole_barrier_eV": -0.03, "interface_energy_J_per_m2": -0.81, "depth_of_the_deepest_atom_whose_bonding_differs_from_the_bulks_angstrom": 4.1, "k_mesh": [4, 4, 1], "largest_force_eV_per_angstrom": 0.079, "relaxation_settled": true, "thickest_mixed_layer_angstrom": 3.9, "contact_atoms": 82, "contact_atoms_over_3.6_angstrom_from_the_semiconductors": 40, "structure_from_the_learned_potential": {"lattice_angstrom": [[-2.007, 10.427, 0.0], [-8.027, -6.951, 0.0], [-2.135, 2.294, 41.482]], "species": ["Zr", "Zr", "Zr", "Zr", "Rh", "Rh", "Rh", "Rh", "Rh", "Rh", "Rh", "Rh", "Zr", "Zr", "Zr", "Ge", "Zr", "Ge", "Ge", "Zr", "Zr", "Zr", "Zr", "Zr", "Ge", "Ge", "Zr", "Ge", "Rh", "Ge", "Zr", "Ge", "Ge", "Ge", "Ge", "Ge", "Ge", "Ge", "Ge", "Ge", "Ge", "Ge", "Ge", "Ge", "Ge", "Ge", "Ge", "Ge", "Ge", "Ge", "Ge", "Ge", "Ge", "Ge", "Ge", "Ge", "Ge", "Ge", "Ge", "Ge", "Ge", "Ge", "Ge", "Ge", "Ge", "Ge", "Ge", "Ge", "Ge", "Ge", "Ge", "Ge", "Ge", "Ge", "Ge", "Ge", "Ge", "Ge", "Ge", "Ge", "Ge", "Ge", "Ge", "Ge", "Ge", "Ge", "Ge", "Ge", "Ge", "Ge", "Ge", "Ge", "Ge", "Ge", "Ge", "Ge", "Ge", "Ge", "Ge", "Ge", "Ge", "Ge", "Ge", "Ge", "Ge", "Ge", "Ge", "Ge", "Ge", "Ge", "Ge", "Ge", "Ge", "Ge", "Ge", "Ge", "Ge", "Ge", "Ge", "Ge", "Ge", "Zr", "Ge", "Ge", "Ge", "Ge", "Ge", "Zr", "Zr", "Zr", "Ge", "Ge", "Ge", "Zr", "Ge", "Ge", "Zr", "Zr", "Zr", "Zr", "Zr", "Ge", "Ge", "Ge", "Zr", "Zr", "Zr", "Zr", "Rh", "Rh", "Rh", "Rh", "Rh", "Rh", "Rh", "Rh", "Zr", "Zr", "Zr", "Zr", "Zr", "Zr", "Zr", "Zr", "Zr", "Zr", "Zr", "Zr", "Zr", "Zr", "Zr", "Zr", "Rh", "Rh", "Rh", "Rh", "Rh", "Rh", "Rh", "Rh", "Zr", "Zr", "Zr", "Zr", "Zr", "Zr", "Zr", "Zr", "Zr", "Zr", "Zr", "Zr"], "cartesian_positions_angstrom": [[-8.487, -0.228, -16.847], [-7.431, -5.518, -16.686], [-3.188, -2.229, -16.555], [-4.471, 3.377, -16.528], [-6.274, 1.531, -16.109], [-5.8, -1.165, -16.061], [-1.911, 2.339, -15.978], [-5.419, -3.848, -15.878], [-2.355, 4.992, -15.887], [-1.428, -0.277, -15.687], [-2.921, 7.513, -15.514], [-6.871, 4.064, -15.505], [-7.835, -2.794, -15.111], [-8.948, 2.332, -15.009], [-3.946, 0.514, -14.974], [-7.198, 0.094, -14.374], [-4.822, 5.712, -14.197], [-4.514, -2.399, -14.11], [-3.153, 3.416, -14.054], [-1.107, 1.452, -13.486], [-5.911, -5.042, -13.174], [-1.594, 6.436, -13.204], [-6.004, 2.523, -13.238], [-1.98, -1.635, -13.096], [-8.232, -2.795, -12.429], [-8.882, 2.362, -12.293], [-5.87, -0.989, -12.287], [-3.75, 1.079, -12.264], [-4.029, -3.373, -11.84], [-5.682, 4.58, -11.387], [-2.896, 3.652, -11.412], [-3.685, 6.412, -11.325], [-7.82, 0.458, -11.144], [-0.709, -0.212, -10.974], [-3.473, -1.0, -10.78], [-0.372, 2.261, -10.839], [-6.236, -3.382, -10.778], [-5.961, 3.609, -8.862], [-3.933, 6.88, -8.76], [-1.964, 3.446, -8.75], [-8.012, 0.089, -8.703], [-3.962, -0.083, -8.544], [-0.057, -0.034, -8.561], [-6.038, -3.428, -8.385], [-5.994, 1.239, -7.894], [-3.983, 4.622, -7.794], [-8.007, 4.609, -7.821], [-2.007, 8.076, -7.789], [-8.079, -2.242, -7.788], [-3.924, -2.39, -7.742], [-2.01, 1.191, -7.748], [-8.027, -2.317, -5.325], [-2.007, 8.11, -5.325], [-6.02, 1.158, -5.325], [-8.027, 4.634, -5.325], [-2.007, 1.158, -5.325], [-4.013, 4.634, -5.325], [-4.013, -2.317, -5.325], [-6.02, -1.158, -4.506], [-8.027, 2.317, -4.506], [-4.013, 2.317, -4.506], [-6.02, 5.793, -4.506], [-8.027, -4.634, -4.506], [-2.007, 5.793, -4.506], [-2.007, -1.158, -4.506], [-6.02, -1.158, -2.048], [-8.027, 2.317, -2.048], [-4.013, 2.317, -2.048], [-6.02, 5.793, -2.048], [-8.027, -4.634, -2.048], [-2.007, 5.793, -2.048], [-2.007, -1.158, -2.048], [-4.013, 0.0, -1.229], [-6.02, 3.476, -1.229], [-2.007, 3.476, -1.229], [-4.013, 6.951, -1.229], [-6.02, -3.476, -1.229], [-8.027, 0.0, -1.229], [-2.007, 10.427, -1.229], [-4.013, 0.0, 1.229], [-6.02, 3.476, 1.229], [-2.007, 3.476, 1.229], [-4.013, 6.951, 1.229], [-6.02, -3.476, 1.229], [-8.027, 0.0, 1.229], [0.0, 0.0, 1.229], [-2.007, 1.158, 2.048], [-4.013, 4.634, 2.048], [-8.027, -2.317, 2.048], [-2.007, 8.11, 2.048], [-4.013, -2.317, 2.048], [-6.02, 1.158, 2.048], [-8.027, 4.634, 2.048], [-2.007, 1.158, 4.506], [-4.013, 4.634, 4.506], [-8.027, -2.317, 4.506], [-2.007, 8.11, 4.506], [-4.013, -2.317, 4.506], [-6.02, 1.158, 4.506], [-8.027, 4.634, 4.506], [-8.027, -4.634, 5.325], [-2.007, 5.793, 5.325], [-6.02, -1.158, 5.325], [-8.027, 2.317, 5.325], [-2.007, -1.158, 5.325], [-4.013, 2.317, 5.325], [-6.02, 5.793, 5.325], [-5.95, -1.249, 7.734], [-2.028, 5.834, 7.775], [-8.059, 2.374, 7.778], [-1.976, -1.124, 7.775], [-4.064, 2.271, 7.806], [-7.953, -4.64, 7.83], [-6.071, 5.788, 7.844], [-2.042, 3.51, 8.541], [-7.96, -0.068, 8.526], [-4.03, 7.008, 8.619], [-4.007, -0.06, 8.679], [-6.02, 3.453, 8.742], [-6.01, -3.464, 8.816], [-0.07, 0.026, 8.879], [-8.06, 2.073, 10.544], [-2.91, 4.03, 10.824], [-0.644, 2.426, 10.949], [-7.253, -0.56, 10.88], [-3.877, 7.745, 11.01], [-4.188, -0.517, 11.155], [-5.574, 3.801, 11.473], [-6.276, -2.997, 11.579], [-0.9, -0.188, 11.712], [-8.224, 4.57, 11.844], [-5.754, 6.396, 11.94], [-5.934, 1.174, 12.232], [-3.174, 1.894, 12.529], [-1.82, 7.936, 12.489], [-1.17, 4.083, 12.722], [-3.396, 5.717, 13.215], [-3.397, -1.876, 13.523], [-8.046, -0.557, 13.611], [-7.764, 2.69, 13.787], [-7.749, -5.027, 13.885], [-4.908, 3.298, 14.158], [-6.088, -2.481, 14.276], [-1.958, 0.464, 14.334], [-6.526, 5.572, 14.548], [-5.364, 0.354, 14.976], [-2.445, 8.79, 15.125], [-1.572, 3.846, 15.458], [-4.472, 7.204, 15.798], [-3.46, 1.997, 15.864], [-8.486, 3.802, 16.087], [-7.919, 1.156, 16.077], [-4.004, 4.688, 16.047], [-7.444, -1.424, 16.192], [-6.939, -4.034, 16.236], [-3.028, -0.649, 16.238], [-6.033, 2.966, 16.782], [-4.865, -2.397, 16.8], [-0.954, 1.108, 16.99], [-1.986, 6.386, 17.035], [-3.983, 8.638, 18.461], [-8.03, 5.18, 18.473], [-3.014, 3.466, 18.45], [-7.027, -0.01, 18.439], [-4.977, 5.769, 18.385], [-9.074, 2.281, 18.466], [-3.994, 0.622, 18.38], [-8.118, -2.924, 18.542], [-2.035, 6.341, 20.043], [-6.008, 2.879, 19.954], [-1.046, 1.146, 20.055], [-5.032, -2.355, 19.979], [-4.625, 7.192, 20.849], [-8.458, 3.758, 20.83], [-3.617, 1.983, 20.856], [-7.456, -1.464, 20.881], [-4.11, 4.591, 20.886], [-7.94, 1.14, 20.826], [-3.122, -0.621, 20.767], [-6.954, -4.069, 20.862], [-6.535, 5.483, 21.763], [-2.562, 8.967, 21.625], [-5.502, 0.241, 21.764], [-1.55, 3.728, 21.695], [-3.511, 6.085, 23.222], [-7.585, 2.563, 23.149], [-2.497, 0.822, 23.255], [-6.543, -2.653, 23.337], [-4.49, 3.116, 23.316], [-8.572, -0.358, 23.202], [-3.508, -2.026, 23.278], [-7.638, -5.494, 23.24]]}, "structure_relaxed_in_r2scan": {"lattice_angstrom": [[-2.007, 10.427, 0.0], [-8.027, -6.951, 0.0], [-2.151, 2.322, 41.451]], "species": ["Zr", "Zr", "Zr", "Zr", "Rh", "Rh", "Rh", "Rh", "Rh", "Rh", "Rh", "Rh", "Zr", "Zr", "Zr", "Ge", "Zr", "Ge", "Ge", "Zr", "Zr", "Zr", "Zr", "Zr", "Ge", "Ge", "Zr", "Ge", "Rh", "Ge", "Zr", "Ge", "Ge", "Ge", "Ge", "Ge", "Ge", "Ge", "Ge", "Ge", "Ge", "Ge", "Ge", "Ge", "Ge", "Ge", "Ge", "Ge", "Ge", "Ge", "Ge", "Ge", "Ge", "Ge", "Ge", "Ge", "Ge", "Ge", "Ge", "Ge", "Ge", "Ge", "Ge", "Ge", "Ge", "Ge", "Ge", "Ge", "Ge", "Ge", "Ge", "Ge", "Ge", "Ge", "Ge", "Ge", "Ge", "Ge", "Ge", "Ge", "Ge", "Ge", "Ge", "Ge", "Ge", "Ge", "Ge", "Ge", "Ge", "Ge", "Ge", "Ge", "Ge", "Ge", "Ge", "Ge", "Ge", "Ge", "Ge", "Ge", "Ge", "Ge", "Ge", "Ge", "Ge", "Ge", "Ge", "Ge", "Ge", "Ge", "Ge", "Ge", "Ge", "Ge", "Ge", "Ge", "Ge", "Ge", "Ge", "Ge", "Ge", "Zr", "Ge", "Ge", "Ge", "Ge", "Ge", "Zr", "Zr", "Zr", "Ge", "Ge", "Ge", "Zr", "Ge", "Ge", "Zr", "Zr", "Zr", "Zr", "Zr", "Ge", "Ge", "Ge", "Zr", "Zr", "Zr", "Zr", "Rh", "Rh", "Rh", "Rh", "Rh", "Rh", "Rh", "Rh", "Zr", "Zr", "Zr", "Zr", "Zr", "Zr", "Zr", "Zr", "Zr", "Zr", "Zr", "Zr", "Zr", "Zr", "Zr", "Zr", "Rh", "Rh", "Rh", "Rh", "Rh", "Rh", "Rh", "Rh", "Zr", "Zr", "Zr", "Zr", "Zr", "Zr", "Zr", "Zr", "Zr", "Zr", "Zr", "Zr"], "cartesian_positions_angstrom": [[-8.494, -0.355, -16.774], [-7.42, -5.534, -16.721], [-3.315, -2.26, -16.597], [-4.455, 3.274, -16.546], [-6.303, 1.467, -16.058], [-5.931, -1.252, -15.908], [-1.877, 2.274, -15.976], [-5.524, -3.916, -15.792], [-2.29, 4.924, -15.828], [-1.462, -0.383, -15.772], [-3.003, 7.434, -15.52], [-6.84, 4.015, -15.443], [-7.908, -2.846, -14.605], [-8.94, 2.267, -15.031], [-3.97, 0.448, -14.962], [-7.201, 0.126, -14.235], [-4.833, 5.649, -14.285], [-4.58, -2.457, -14.066], [-3.15, 3.354, -14.062], [-1.082, 1.207, -13.674], [-5.843, -5.293, -13.209], [-1.754, 6.504, -13.302], [-5.909, 2.444, -13.144], [-2.016, -1.658, -13.106], [-8.176, -1.948, -11.731], [-9.054, 2.237, -12.326], [-5.656, -0.883, -12.184], [-3.602, 1.055, -12.243], [-4.013, -3.424, -11.875], [-5.63, 4.519, -11.335], [-2.674, 3.672, -11.469], [-3.725, 6.344, -11.257], [-7.703, 0.572, -11.061], [-0.729, -0.075, -10.977], [-3.28, -1.057, -10.706], [-0.108, 2.441, -11.612], [-6.136, -3.373, -10.791], [-5.966, 3.623, -8.828], [-3.958, 6.88, -8.729], [-2.042, 3.479, -8.75], [-8.037, 0.106, -8.638], [-3.979, -0.089, -8.527], [-0.074, 0.036, -8.58], [-6.088, -3.43, -8.386], [-5.999, 1.239, -7.88], [-3.983, 4.627, -7.768], [-8.017, 4.618, -7.828], [-2.041, 8.132, -7.803], [-8.134, -2.251, -7.785], [-3.958, -2.403, -7.744], [-2.031, 1.219, -7.756], [-8.027, -2.317, -5.325], [-2.007, 8.11, -5.325], [-6.02, 1.158, -5.325], [-8.027, 4.634, -5.325], [-2.007, 1.158, -5.325], [-4.013, 4.634, -5.325], [-4.013, -2.317, -5.325], [-6.02, -1.158, -4.506], [-8.027, 2.317, -4.506], [-4.013, 2.317, -4.506], [-6.02, 5.793, -4.506], [-8.027, -4.634, -4.506], [-2.007, 5.793, -4.506], [-2.007, -1.158, -4.506], [-6.02, -1.158, -2.048], [-8.027, 2.317, -2.048], [-4.013, 2.317, -2.048], [-6.02, 5.793, -2.048], [-8.027, -4.634, -2.048], [-2.007, 5.793, -2.048], [-2.007, -1.158, -2.048], [-4.013, 0.0, -1.229], [-6.02, 3.476, -1.229], [-2.007, 3.476, -1.229], [-4.013, 6.951, -1.229], [-6.02, -3.476, -1.229], [-8.027, 0.0, -1.229], [-2.007, 10.427, -1.229], [-4.013, 0.0, 1.229], [-6.02, 3.476, 1.229], [-2.007, 3.476, 1.229], [-4.013, 6.951, 1.229], [-6.02, -3.476, 1.229], [-8.027, 0.0, 1.229], [0.0, 0.0, 1.229], [-2.007, 1.158, 2.048], [-4.013, 4.634, 2.048], [-8.027, -2.317, 2.048], [-2.007, 8.11, 2.048], [-4.013, -2.317, 2.048], [-6.02, 1.158, 2.048], [-8.027, 4.634, 2.048], [-2.007, 1.158, 4.506], [-4.013, 4.634, 4.506], [-8.027, -2.317, 4.506], [-2.007, 8.11, 4.506], [-4.013, -2.317, 4.506], [-6.02, 1.158, 4.506], [-8.027, 4.634, 4.506], [-8.027, -4.634, 5.325], [-2.007, 5.793, 5.325], [-6.02, -1.158, 5.325], [-8.027, 2.317, 5.325], [-2.007, -1.158, 5.325], [-4.013, 2.317, 5.325], [-6.02, 5.793, 5.325], [-5.945, -1.234, 7.728], [-2.011, 5.813, 7.781], [-8.031, 2.385, 7.787], [-1.967, -1.135, 7.767], [-4.046, 2.29, 7.801], [-7.948, -4.654, 7.811], [-6.071, 5.783, 7.836], [-2.006, 3.494, 8.559], [-7.948, -0.066, 8.525], [-4.023, 6.989, 8.604], [-3.997, -0.041, 8.65], [-5.972, 3.467, 8.794], [-6.011, -3.453, 8.796], [-0.059, 0.0, 8.884], [-8.055, 2.097, 10.545], [-3.033, 4.022, 10.789], [-0.646, 2.444, 10.939], [-7.363, -0.571, 10.906], [-3.902, 7.73, 10.995], [-4.144, -0.501, 11.132], [-5.626, 3.826, 11.53], [-6.258, -2.988, 11.538], [-0.918, -0.179, 11.741], [-8.28, 4.587, 11.842], [-5.749, 6.418, 12.02], [-5.979, 1.16, 12.284], [-3.195, 1.931, 12.549], [-1.86, 7.947, 12.529], [-1.219, 4.095, 12.687], [-3.421, 5.661, 13.276], [-3.359, -1.797, 13.507], [-8.096, -0.588, 13.653], [-7.825, 2.732, 13.828], [-7.749, -4.94, 13.909], [-4.93, 3.305, 14.219], [-6.034, -2.41, 14.262], [-1.94, 0.564, 14.398], [-6.48, 5.621, 14.664], [-5.432, 0.366, 15.019], [-2.461, 8.804, 15.156], [-1.675, 3.75, 15.395], [-4.461, 7.242, 15.785], [-3.584, 1.993, 16.002], [-8.47, 3.82, 16.112], [-7.958, 1.157, 16.061], [-4.048, 4.712, 16.135], [-7.505, -1.442, 16.164], [-6.889, -4.014, 16.17], [-3.084, -0.636, 16.223], [-6.08, 2.953, 16.9], [-4.925, -2.347, 16.894], [-0.976, 1.144, 17.059], [-2.021, 6.337, 17.069], [-4.002, 8.652, 18.459], [-8.089, 5.164, 18.486], [-3.005, 3.46, 18.494], [-7.08, -0.014, 18.435], [-5.017, 5.794, 18.424], [-9.115, 2.281, 18.485], [-4.015, 0.585, 18.451], [-8.139, -2.96, 18.49], [-2.056, 6.337, 20.051], [-6.052, 2.859, 19.982], [-1.035, 1.104, 20.047], [-5.056, -2.364, 19.957], [-4.669, 7.168, 20.837], [-8.459, 3.736, 20.878], [-3.637, 1.958, 20.843], [-7.47, -1.484, 20.847], [-4.149, 4.574, 20.858], [-7.97, 1.115, 20.887], [-3.152, -0.653, 20.861], [-6.942, -4.082, 20.898], [-6.563, 5.465, 21.841], [-2.571, 8.932, 21.665], [-5.536, 0.206, 21.808], [-1.514, 3.714, 21.713], [-3.533, 6.073, 23.225], [-7.564, 2.504, 23.226], [-2.494, 0.777, 23.261], [-6.603, -2.69, 23.369], [-4.481, 3.107, 23.223], [-8.59, -0.384, 23.234], [-3.533, -2.08, 23.304], [-7.647, -5.549, 23.242]]}}, {"contact_face": "(112)", "contact_strains_percent": [0.2, -1.5], "area_angstrom2": 97.6, "formula": "Ge102Rh24Zr50", "electron_barrier_eV": 0.36, "hole_barrier_eV": 0.29, "interface_energy_J_per_m2": -0.36, "rough_electron_barriers_at_the_semiconductors_upper_and_lower_faces_from_the_field_in_its_middle_eV": [0.46, 0.26], "depth_of_the_deepest_atom_whose_bonding_differs_from_the_bulks_angstrom": 4.1, "k_mesh": [4, 4, 1], "largest_force_eV_per_angstrom": 0.089, "relaxation_settled": true, "thickest_mixed_layer_angstrom": 3.1, "contact_atoms": 74, "contact_atoms_over_3.6_angstrom_from_the_semiconductors": 35, "structure_from_the_learned_potential": {"lattice_angstrom": [[-2.007, 10.427, 0.0], [-8.027, -6.951, 0.0], [2.951, 5.587, 38.108]], "species": ["Zr", "Zr", "Zr", "Rh", "Rh", "Zr", "Rh", "Zr", "Rh", "Zr", "Zr", "Zr", "Zr", "Zr", "Ge", "Rh", "Ge", "Ge", "Rh", "Rh", "Ge", "Zr", "Zr", "Rh", "Ge", "Ge", "Zr", "Zr", "Zr", "Ge", "Zr", "Ge", "Ge", "Ge", "Ge", "Ge", "Ge", "Ge", "Ge", "Ge", "Ge", "Ge", "Ge", "Ge", "Ge", "Ge", "Ge", "Ge", "Ge", "Ge", "Ge", "Ge", "Ge", "Ge", "Ge", "Ge", "Ge", "Ge", "Ge", "Ge", "Ge", "Ge", "Ge", "Ge", "Ge", "Ge", "Ge", "Ge", "Ge", "Ge", "Ge", "Ge", "Ge", "Ge", "Ge", "Ge", "Ge", "Ge", "Ge", "Ge", "Ge", "Ge", "Ge", "Ge", "Ge", "Ge", "Ge", "Ge", "Ge", "Ge", "Ge", "Ge", "Ge", "Ge", "Ge", "Ge", "Ge", "Ge", "Ge", "Ge", "Ge", "Ge", "Ge", "Ge", "Ge", "Ge", "Ge", "Ge", "Ge", "Ge", "Ge", "Ge", "Ge", "Ge", "Ge", "Zr", "Ge", "Zr", "Zr", "Ge", "Ge", "Ge", "Ge", "Ge", "Ge", "Ge", "Zr", "Ge", "Ge", "Rh", "Rh", "Rh", "Ge", "Rh", "Zr", "Zr", "Zr", "Zr", "Zr", "Zr", "Zr", "Zr", "Rh", "Rh", "Rh", "Zr", "Rh", "Zr", "Zr", "Zr", "Zr", "Zr", "Zr", "Zr", "Rh", "Rh", "Rh", "Rh", "Zr", "Zr", "Zr", "Zr", "Zr", "Zr", "Zr", "Zr", "Rh", "Rh", "Rh", "Rh", "Zr", "Zr", "Zr", "Zr", "Zr", "Zr"], "cartesian_positions_angstrom": [[-2.375, -1.548, -15.577], [-6.351, -5.098, -15.469], [-5.409, 3.808, -14.894], [-7.983, 2.809, -14.914], [-4.109, 6.161, -14.864], [-3.28, 1.525, -14.813], [-4.848, -0.95, -14.784], [-9.5, 0.456, -14.748], [-0.88, 2.665, -14.603], [-7.468, -2.099, -14.536], [-0.361, 0.009, -13.654], [-4.364, -3.373, -13.578], [-6.339, 0.896, -13.703], [-2.734, 4.707, -13.072], [-3.684, 8.01, -13.007], [-6.931, -4.373, -12.497], [-4.517, 2.48, -12.53], [-8.428, -0.535, -12.428], [-8.223, 2.092, -12.221], [-6.049, -1.46, -12.22], [-1.627, 2.044, -12.178], [-3.528, -0.427, -12.106], [-6.603, 4.25, -11.822], [-4.813, 6.75, -11.223], [-7.431, -6.466, -11.114], [-5.231, -3.378, -10.924], [-8.247, -2.702, -10.756], [-6.357, 0.884, -10.663], [-2.052, 7.886, -10.718], [-2.974, 5.302, -10.465], [-3.472, 2.688, -10.086], [-4.005, -0.004, -9.06], [-6.043, 3.516, -8.993], [-4.176, 7.023, -8.793], [-8.107, -0.022, -8.73], [-7.959, -6.88, -8.695], [-5.931, -3.468, -8.565], [-1.753, 3.506, -8.324], [-5.991, 1.218, -7.856], [-4.017, 4.668, -7.83], [-2.014, 1.088, -7.823], [-2.067, 8.135, -7.813], [-7.936, 4.616, -7.779], [-4.019, -2.161, -7.768], [-7.845, -2.209, -7.712], [-8.027, -2.317, -5.325], [-2.007, 8.11, -5.325], [-6.02, 1.158, -5.325], [-8.027, 4.634, -5.325], [-2.007, 1.158, -5.325], [-4.013, 4.634, -5.325], [-4.013, -2.317, -5.325], [-6.02, -1.158, -4.506], [-8.027, 2.317, -4.506], [-4.013, 2.317, -4.506], [-6.02, 5.793, -4.506], [-8.027, -4.634, -4.506], [-2.007, 5.793, -4.506], [-2.007, -1.158, -4.506], [-6.02, -1.158, -2.048], [-8.027, 2.317, -2.048], [-4.013, 2.317, -2.048], [-6.02, 5.793, -2.048], [-8.027, -4.634, -2.048], [-2.007, 5.793, -2.048], [-2.007, -1.158, -2.048], [-4.013, 0.0, -1.229], [-6.02, 3.476, -1.229], [-2.007, 3.476, -1.229], [-4.013, 6.951, -1.229], [-6.02, -3.476, -1.229], [-8.027, 0.0, -1.229], [-2.007, 10.427, -1.229], [-4.013, 0.0, 1.229], [-6.02, 3.476, 1.229], [-2.007, 3.476, 1.229], [-4.013, 6.951, 1.229], [-6.02, -3.476, 1.229], [-8.027, 0.0, 1.229], [0.0, 0.0, 1.229], [-2.007, 1.158, 2.048], [-4.013, 4.634, 2.048], [-8.027, -2.317, 2.048], [-2.007, 8.11, 2.048], [-4.013, -2.317, 2.048], [-6.02, 1.158, 2.048], [-8.027, 4.634, 2.048], [-2.007, 1.158, 4.506], [-4.013, 4.634, 4.506], [-8.027, -2.317, 4.506], [-2.007, 8.11, 4.506], [-4.013, -2.317, 4.506], [-6.02, 1.158, 4.506], [-8.027, 4.634, 4.506], [-8.027, -4.634, 5.325], [-2.007, 5.793, 5.325], [-6.02, -1.158, 5.325], [-8.027, 2.317, 5.325], [-2.007, -1.158, 5.325], [-4.013, 2.317, 5.325], [-6.02, 5.793, 5.325], [-5.857, -1.194, 7.805], [-5.988, 5.799, 7.76], [-1.993, 5.901, 7.721], [-8.014, 2.437, 7.831], [-8.048, -4.64, 7.828], [-1.962, -1.046, 7.81], [-3.936, 2.311, 7.778], [-5.935, 3.506, 8.691], [-4.063, 7.019, 8.694], [-7.903, 0.037, 8.342], [-6.005, -3.562, 8.685], [-1.999, 3.526, 8.688], [-3.971, 0.051, 8.885], [-10.018, 3.541, 8.895], [-2.66, 5.461, 10.575], [-0.088, 6.33, 10.648], [-4.808, 2.062, 10.875], [-1.987, -1.342, 10.73], [-5.622, -4.488, 11.052], [-5.341, 4.776, 11.135], [-1.46, 8.308, 11.251], [-4.482, -2.19, 11.664], [-0.663, 1.061, 11.577], [-6.022, -0.27, 11.805], [-2.194, 3.001, 11.696], [0.587, 4.175, 12.457], [-7.139, 3.117, 12.316], [-3.18, 6.946, 12.704], [-2.812, -1.868, 13.571], [-1.749, 4.884, 13.522], [-6.76, -5.402, 13.197], [-3.185, 0.625, 13.642], [-5.618, 1.46, 13.574], [-6.218, 6.134, 13.572], [-0.237, 7.252, 13.562], [-4.211, 3.734, 13.565], [-2.277, 9.624, 13.609], [-5.324, -1.174, 14.434], [-1.185, 2.335, 14.445], [-3.242, 6.724, 15.366], [-7.236, 3.216, 15.095], [-3.887, -2.935, 15.991], [-6.83, 0.539, 16.01], [-2.82, 4.006, 16.021], [-0.315, 5.196, 15.97], [0.278, 0.572, 15.907], [-4.349, 1.735, 16.093], [-6.323, -4.077, 15.892], [-2.294, -0.622, 16.113], [-5.34, 4.894, 16.835], [-1.254, 8.385, 16.856], [-5.306, -1.166, 17.66], [-1.314, 2.307, 17.622], [-7.828, -0.357, 18.472], [-3.848, 3.123, 18.521], [-4.916, -3.811, 18.42], [-0.794, -0.28, 18.418], [-4.322, 7.727, 18.476], [-8.328, 4.294, 18.409], [-6.372, 1.995, 18.523], [-2.344, 5.477, 18.45], [-3.39, 0.525, 19.317], [-7.397, -2.953, 19.258], [-5.441, 4.843, 20.066], [-1.319, 8.332, 20.085], [-5.94, -4.677, 20.893], [-1.892, -1.134, 20.835], [-4.868, 2.247, 21.042], [-0.831, 5.66, 20.896], [-2.464, 3.424, 20.938], [-6.344, -0.045, 20.97], [-4.398, -2.411, 20.853], [-0.359, 1.094, 20.823], [-3.449, 6.538, 21.484], [-7.438, 3.085, 21.843]]}, "structure_relaxed_in_r2scan": {"lattice_angstrom": [[-2.007, 10.427, 0.0], [-8.027, -6.951, 0.0], [3.061, 5.612, 38.064]], "species": ["Zr", "Zr", "Zr", "Rh", "Rh", "Zr", "Rh", "Zr", "Rh", "Zr", "Zr", "Zr", "Zr", "Zr", "Ge", "Rh", "Ge", "Ge", "Rh", "Rh", "Ge", "Zr", "Zr", "Rh", "Ge", "Ge", "Zr", "Zr", "Zr", "Ge", "Zr", "Ge", "Ge", "Ge", "Ge", "Ge", "Ge", "Ge", "Ge", "Ge", "Ge", "Ge", "Ge", "Ge", "Ge", "Ge", "Ge", "Ge", "Ge", "Ge", "Ge", "Ge", "Ge", "Ge", "Ge", "Ge", "Ge", "Ge", "Ge", "Ge", "Ge", "Ge", "Ge", "Ge", "Ge", "Ge", "Ge", "Ge", "Ge", "Ge", "Ge", "Ge", "Ge", "Ge", "Ge", "Ge", "Ge", "Ge", "Ge", "Ge", "Ge", "Ge", "Ge", "Ge", "Ge", "Ge", "Ge", "Ge", "Ge", "Ge", "Ge", "Ge", "Ge", "Ge", "Ge", "Ge", "Ge", "Ge", "Ge", "Ge", "Ge", "Ge", "Ge", "Ge", "Ge", "Ge", "Ge", "Ge", "Ge", "Ge", "Ge", "Ge", "Ge", "Ge", "Ge", "Zr", "Ge", "Zr", "Zr", "Ge", "Ge", "Ge", "Ge", "Ge", "Ge", "Ge", "Zr", "Ge", "Ge", "Rh", "Rh", "Rh", "Ge", "Rh", "Zr", "Zr", "Zr", "Zr", "Zr", "Zr", "Zr", "Zr", "Rh", "Rh", "Rh", "Zr", "Rh", "Zr", "Zr", "Zr", "Zr", "Zr", "Zr", "Zr", "Rh", "Rh", "Rh", "Rh", "Zr", "Zr", "Zr", "Zr", "Zr", "Zr", "Zr", "Zr", "Rh", "Rh", "Rh", "Rh", "Zr", "Zr", "Zr", "Zr", "Zr", "Zr"], "cartesian_positions_angstrom": [[-2.376, -1.517, -15.521], [-6.329, -5.029, -15.395], [-5.408, 3.767, -14.932], [-7.964, 2.844, -14.837], [-4.219, 6.176, -14.735], [-3.321, 1.514, -14.839], [-4.894, -0.871, -14.802], [-9.538, 0.451, -14.734], [-0.856, 2.606, -14.625], [-7.574, -2.024, -14.598], [-0.348, 0.016, -13.688], [-4.44, -3.21, -13.557], [-6.413, 0.89, -13.662], [-2.698, 4.658, -13.177], [-3.719, 8.099, -12.951], [-6.919, -4.372, -12.502], [-4.538, 2.497, -12.588], [-8.479, -0.551, -12.413], [-8.208, 2.102, -12.114], [-6.078, -1.406, -12.17], [-1.6, 2.015, -12.168], [-3.486, -0.287, -11.999], [-6.58, 4.276, -11.861], [-4.8, 6.639, -11.258], [-7.387, -6.421, -11.093], [-5.219, -3.339, -10.899], [-8.224, -2.729, -10.72], [-6.408, 0.82, -10.615], [-2.102, 8.008, -10.679], [-2.821, 5.351, -10.556], [-3.456, 2.766, -10.199], [-3.958, -0.007, -9.068], [-6.05, 3.502, -8.996], [-4.221, 6.968, -8.822], [-8.166, -0.036, -8.718], [-7.993, -6.894, -8.711], [-5.924, -3.488, -8.554], [-1.803, 3.488, -8.321], [-5.978, 1.202, -7.845], [-4.034, 4.655, -7.812], [-2.019, 1.084, -7.802], [-2.112, 8.102, -7.801], [-7.962, 4.589, -7.785], [-4.021, -2.163, -7.766], [-7.866, -2.231, -7.714], [-8.027, -2.317, -5.325], [-2.007, 8.11, -5.325], [-6.02, 1.158, -5.325], [-8.027, 4.634, -5.325], [-2.007, 1.158, -5.325], [-4.013, 4.634, -5.325], [-4.013, -2.317, -5.325], [-6.02, -1.158, -4.506], [-8.027, 2.317, -4.506], [-4.013, 2.317, -4.506], [-6.02, 5.793, -4.506], [-8.027, -4.634, -4.506], [-2.007, 5.793, -4.506], [-2.007, -1.158, -4.506], [-6.02, -1.158, -2.048], [-8.027, 2.317, -2.048], [-4.013, 2.317, -2.048], [-6.02, 5.793, -2.048], [-8.027, -4.634, -2.048], [-2.007, 5.793, -2.048], [-2.007, -1.158, -2.048], [-4.013, 0.0, -1.229], [-6.02, 3.476, -1.229], [-2.007, 3.476, -1.229], [-4.013, 6.951, -1.229], [-6.02, -3.476, -1.229], [-8.027, 0.0, -1.229], [-2.007, 10.427, -1.229], [-4.013, 0.0, 1.229], [-6.02, 3.476, 1.229], [-2.007, 3.476, 1.229], [-4.013, 6.951, 1.229], [-6.02, -3.476, 1.229], [-8.027, 0.0, 1.229], [0.0, 0.0, 1.229], [-2.007, 1.158, 2.048], [-4.013, 4.634, 2.048], [-8.027, -2.317, 2.048], [-2.007, 8.11, 2.048], [-4.013, -2.317, 2.048], [-6.02, 1.158, 2.048], [-8.027, 4.634, 2.048], [-2.007, 1.158, 4.506], [-4.013, 4.634, 4.506], [-8.027, -2.317, 4.506], [-2.007, 8.11, 4.506], [-4.013, -2.317, 4.506], [-6.02, 1.158, 4.506], [-8.027, 4.634, 4.506], [-8.027, -4.634, 5.325], [-2.007, 5.793, 5.325], [-6.02, -1.158, 5.325], [-8.027, 2.317, 5.325], [-2.007, -1.158, 5.325], [-4.013, 2.317, 5.325], [-6.02, 5.793, 5.325], [-5.895, -1.218, 7.825], [-6.013, 5.724, 7.748], [-2.048, 5.828, 7.731], [-8.074, 2.362, 7.802], [-8.082, -4.7, 7.848], [-1.999, -1.084, 7.785], [-3.986, 2.251, 7.761], [-6.014, 3.422, 8.655], [-4.106, 6.98, 8.697], [-7.963, -0.021, 8.389], [-6.018, -3.601, 8.646], [-2.046, 3.456, 8.714], [-3.985, 0.003, 8.914], [-10.055, 3.452, 8.883], [-2.662, 5.529, 10.571], [-0.079, 6.344, 10.735], [-4.754, 2.186, 10.783], [-2.038, -1.337, 10.744], [-5.609, -4.355, 11.049], [-5.391, 4.889, 11.065], [-1.535, 8.297, 11.282], [-4.518, -2.129, 11.72], [-0.751, 1.028, 11.619], [-5.96, -0.126, 11.746], [-2.182, 3.025, 11.652], [0.669, 4.269, 12.6], [-6.996, 3.305, 12.457], [-3.296, 6.871, 12.758], [-2.792, -1.812, 13.587], [-1.707, 4.904, 13.507], [-6.819, -5.364, 13.185], [-3.128, 0.666, 13.647], [-5.538, 1.577, 13.537], [-6.233, 6.203, 13.641], [-0.177, 7.367, 13.585], [-4.215, 3.937, 13.573], [-2.264, 9.624, 13.637], [-5.298, -1.075, 14.413], [-1.142, 2.388, 14.428], [-3.21, 6.757, 15.421], [-7.2, 3.325, 15.183], [-3.819, -2.851, 16.058], [-6.78, 0.665, 15.989], [-2.756, 4.066, 16.018], [-0.242, 5.275, 15.945], [0.317, 0.638, 15.92], [-4.231, 1.798, 16.061], [-6.286, -3.97, 15.923], [-2.273, -0.54, 16.116], [-5.306, 4.955, 16.812], [-1.24, 8.433, 16.771], [-5.246, -1.078, 17.65], [-1.195, 2.397, 17.637], [-7.753, -0.283, 18.433], [-3.78, 3.175, 18.497], [-4.85, -3.732, 18.49], [-0.738, -0.219, 18.402], [-4.261, 7.77, 18.462], [-8.269, 4.377, 18.402], [-6.31, 2.054, 18.464], [-2.284, 5.511, 18.438], [-3.296, 0.592, 19.284], [-7.291, -2.869, 19.272], [-5.415, 4.84, 20.068], [-1.282, 8.349, 19.995], [-5.918, -4.637, 20.949], [-1.822, -1.091, 20.823], [-4.785, 2.253, 21.002], [-0.742, 5.717, 20.864], [-2.412, 3.468, 20.907], [-6.288, 0.024, 20.896], [-4.297, -2.38, 20.896], [-0.29, 1.132, 20.837], [-3.423, 6.546, 21.442], [-7.441, 3.078, 21.786]]}}, {"contact_face": "(112)", "contact_strains_percent": [0.2, -1.5], "area_angstrom2": 97.6, "formula": "Ge104Rh24Zr47", "electron_barrier_eV": 0.41, "hole_barrier_eV": 0.24, "interface_energy_J_per_m2": -0.31, "rough_electron_barriers_at_the_semiconductors_upper_and_lower_faces_from_the_field_in_its_middle_eV": [0.29, 0.54], "depth_of_the_deepest_atom_whose_bonding_differs_from_the_bulks_angstrom": 4.2, "k_mesh": [4, 4, 1], "largest_force_eV_per_angstrom": 0.043, "relaxation_settled": true, "thickest_mixed_layer_angstrom": 3.2, "contact_atoms": 71, "contact_atoms_over_3.6_angstrom_from_the_semiconductors": 33, "structure_from_the_learned_potential": {"lattice_angstrom": [[-2.007, 10.427, 0.0], [-8.027, -6.951, 0.0], [-0.687, 5.408, 37.85]], "species": ["Zr", "Zr", "Rh", "Zr", "Rh", "Zr", "Zr", "Rh", "Zr", "Rh", "Zr", "Zr", "Zr", "Zr", "Ge", "Ge", "Rh", "Ge", "Zr", "Ge", "Rh", "Rh", "Rh", "Zr", "Ge", "Ge", "Zr", "Zr", "Ge", "Ge", "Zr", "Zr", "Ge", "Ge", "Ge", "Ge", "Ge", "Ge", "Ge", "Ge", "Ge", "Ge", "Ge", "Ge", "Ge", "Ge", "Ge", "Ge", "Ge", "Ge", "Ge", "Ge", "Ge", "Ge", "Ge", "Ge", "Ge", "Ge", "Ge", "Ge", "Ge", "Ge", "Ge", "Ge", "Ge", "Ge", "Ge", "Ge", "Ge", "Ge", "Ge", "Ge", "Ge", "Ge", "Ge", "Ge", "Ge", "Ge", "Ge", "Ge", "Ge", "Ge", "Ge", "Ge", "Ge", "Ge", "Ge", "Ge", "Ge", "Ge", "Ge", "Ge", "Ge", "Ge", "Ge", "Ge", "Ge", "Ge", "Ge", "Ge", "Ge", "Ge", "Ge", "Ge", "Ge", "Ge", "Ge", "Ge", "Ge", "Ge", "Ge", "Ge", "Ge", "Ge", "Ge", "Zr", "Ge", "Ge", "Ge", "Ge", "Ge", "Ge", "Ge", "Ge", "Ge", "Ge", "Ge", "Rh", "Rh", "Zr", "Rh", "Rh", "Ge", "Zr", "Zr", "Ge", "Zr", "Zr", "Zr", "Zr", "Zr", "Rh", "Rh", "Zr", "Rh", "Rh", "Zr", "Zr", "Zr", "Zr", "Zr", "Zr", "Zr", "Zr", "Zr", "Rh", "Rh", "Zr", "Zr", "Rh", "Rh", "Zr", "Zr", "Zr", "Zr", "Zr", "Zr", "Rh", "Rh", "Zr", "Zr", "Rh", "Rh", "Zr", "Zr"], "cartesian_positions_angstrom": [[-3.664, -1.936, -15.645], [-4.618, 3.166, -15.568], [-5.61, -3.747, -14.954], [-7.822, 3.934, -14.852], [-3.092, 7.475, -14.794], [-0.911, -0.105, -14.745], [-6.961, -1.267, -14.702], [-6.537, 1.447, -14.681], [-1.942, 5.018, -14.617], [-2.254, 2.344, -14.515], [-5.008, 5.837, -13.851], [-4.114, 0.46, -13.719], [-7.876, -4.166, -13.155], [-8.872, 0.984, -13.168], [-5.113, -2.257, -12.893], [-2.301, -1.803, -12.85], [-7.206, 5.516, -12.534], [-9.245, 3.642, -12.522], [-5.914, 2.842, -12.341], [-8.555, -1.604, -12.211], [-1.831, 0.643, -12.148], [-6.44, 0.032, -12.09], [-2.931, 6.461, -11.99], [-2.759, 3.518, -11.658], [-5.098, 5.148, -11.041], [-4.141, 1.01, -10.998], [-3.788, -2.654, -10.528], [-2.55, 9.098, -10.56], [-7.736, 1.839, -10.612], [-0.574, 2.093, -10.548], [-8.001, 4.694, -10.244], [-8.659, -0.451, -9.657], [-3.535, 6.66, -9.341], [-5.921, 3.34, -8.769], [-1.871, 3.46, -8.749], [-5.959, -3.382, -8.725], [-4.123, 0.077, -8.654], [-7.967, -6.801, -8.366], [-6.403, 0.967, -7.909], [-3.91, 4.588, -7.888], [-3.838, -2.316, -7.807], [-1.585, 8.144, -7.76], [-7.93, -2.224, -7.765], [-2.075, 1.202, -7.738], [-7.83, 4.71, -7.638], [-8.027, -2.317, -5.325], [-2.007, 8.11, -5.325], [-6.02, 1.158, -5.325], [-8.027, 4.634, -5.325], [-2.007, 1.158, -5.325], [-4.013, 4.634, -5.325], [-4.013, -2.317, -5.325], [-6.02, -1.158, -4.506], [-8.027, 2.317, -4.506], [-4.013, 2.317, -4.506], [-6.02, 5.793, -4.506], [-8.027, -4.634, -4.506], [-2.007, 5.793, -4.506], [-2.007, -1.158, -4.506], [-6.02, -1.158, -2.048], [-8.027, 2.317, -2.048], [-4.013, 2.317, -2.048], [-6.02, 5.793, -2.048], [-8.027, -4.634, -2.048], [-2.007, 5.793, -2.048], [-2.007, -1.158, -2.048], [-4.013, 0.0, -1.229], [-6.02, 3.476, -1.229], [-2.007, 3.476, -1.229], [-4.013, 6.951, -1.229], [-6.02, -3.476, -1.229], [-8.027, 0.0, -1.229], [-2.007, 10.427, -1.229], [-4.013, 0.0, 1.229], [-6.02, 3.476, 1.229], [-2.007, 3.476, 1.229], [-4.013, 6.951, 1.229], [-6.02, -3.476, 1.229], [-8.027, 0.0, 1.229], [0.0, 0.0, 1.229], [-2.007, 1.158, 2.048], [-4.013, 4.634, 2.048], [-8.027, -2.317, 2.048], [-2.007, 8.11, 2.048], [-4.013, -2.317, 2.048], [-6.02, 1.158, 2.048], [-8.027, 4.634, 2.048], [-2.007, 1.158, 4.506], [-4.013, 4.634, 4.506], [-8.027, -2.317, 4.506], [-2.007, 8.11, 4.506], [-4.013, -2.317, 4.506], [-6.02, 1.158, 4.506], [-8.027, 4.634, 4.506], [-8.027, -4.634, 5.325], [-2.007, 5.793, 5.325], [-6.02, -1.158, 5.325], [-8.027, 2.317, 5.325], [-2.007, -1.158, 5.325], [-4.013, 2.317, 5.325], [-6.02, 5.793, 5.325], [-2.007, 5.802, 7.72], [-6.02, -1.14, 7.728], [-8.04, 2.261, 7.769], [-8.02, -4.57, 7.815], [-4.021, 2.273, 7.819], [-5.987, 5.809, 7.84], [-2.078, -1.092, 7.888], [-6.051, 3.437, 8.568], [-5.983, -3.412, 8.593], [-2.048, 3.521, 8.604], [-8.038, -0.089, 8.618], [-7.934, -6.877, 8.639], [-3.936, 6.934, 8.731], [-4.169, 0.026, 8.852], [-3.273, 9.06, 10.743], [-8.125, -1.083, 10.898], [-6.194, -2.78, 10.941], [-6.608, 3.324, 10.961], [-2.076, 4.204, 10.966], [-9.122, 3.788, 11.046], [-3.639, 6.255, 11.264], [-4.943, 0.519, 11.294], [-2.516, 0.937, 11.572], [-5.887, 5.564, 11.756], [-8.736, 1.337, 12.098], [-7.582, -4.334, 12.239], [-6.306, 1.934, 12.999], [-1.94, 2.868, 13.079], [-6.471, -0.862, 13.15], [-5.297, -3.337, 13.197], [-3.005, 7.894, 13.198], [-3.361, -1.561, 13.319], [-1.609, 5.566, 13.375], [-0.623, 0.242, 13.454], [-4.418, 3.66, 13.479], [-7.612, 4.292, 13.539], [-3.869, 1.025, 14.121], [-4.866, 6.224, 14.308], [-8.64, 1.453, 14.873], [-7.631, -3.742, 14.933], [-6.153, 0.486, 15.638], [-1.62, 1.432, 15.736], [-4.884, -1.918, 15.755], [-2.554, 6.598, 15.787], [-7.151, 5.781, 15.793], [-2.844, 3.865, 15.815], [-1.843, -1.389, 15.835], [-5.869, 3.202, 15.872], [-9.134, 3.94, 16.557], [-8.114, -1.204, 16.6], [-3.875, 0.942, 17.351], [-4.868, 6.156, 17.468], [-7.151, 1.626, 18.21], [-6.124, -3.571, 18.228], [-5.861, -0.835, 18.184], [-6.912, 4.423, 18.211], [-1.076, 2.8, 18.216], [-2.104, 7.999, 18.269], [-1.354, 0.062, 18.24], [-2.308, 5.26, 18.242], [-4.346, 3.458, 19.001], [-3.335, -1.728, 19.034], [-9.118, 3.901, 19.822], [-8.119, -1.276, 19.862], [-2.306, 1.15, 20.68], [-3.358, 6.357, 20.696], [-3.118, 9.124, 20.741], [-2.065, 3.892, 20.661], [-6.347, 5.751, 20.681], [-5.333, 0.602, 20.593], [-6.639, 3.063, 20.596], [-5.554, -2.189, 20.66], [-7.587, -3.988, 21.477], [-8.645, 1.243, 21.542]]}, "structure_relaxed_in_r2scan": {"lattice_angstrom": [[-2.007, 10.427, 0.0], [-8.027, -6.951, 0.0], [-0.707, 5.464, 37.791]], "species": ["Zr", "Zr", "Rh", "Zr", "Rh", "Zr", "Zr", "Rh", "Zr", "Rh", "Zr", "Zr", "Zr", "Zr", "Ge", "Ge", "Rh", "Ge", "Zr", "Ge", "Rh", "Rh", "Rh", "Zr", "Ge", "Ge", "Zr", "Zr", "Ge", "Ge", "Zr", "Zr", "Ge", "Ge", "Ge", "Ge", "Ge", "Ge", "Ge", "Ge", "Ge", "Ge", "Ge", "Ge", "Ge", "Ge", "Ge", "Ge", "Ge", "Ge", "Ge", "Ge", "Ge", "Ge", "Ge", "Ge", "Ge", "Ge", "Ge", "Ge", "Ge", "Ge", "Ge", "Ge", "Ge", "Ge", "Ge", "Ge", "Ge", "Ge", "Ge", "Ge", "Ge", "Ge", "Ge", "Ge", "Ge", "Ge", "Ge", "Ge", "Ge", "Ge", "Ge", "Ge", "Ge", "Ge", "Ge", "Ge", "Ge", "Ge", "Ge", "Ge", "Ge", "Ge", "Ge", "Ge", "Ge", "Ge", "Ge", "Ge", "Ge", "Ge", "Ge", "Ge", "Ge", "Ge", "Ge", "Ge", "Ge", "Ge", "Ge", "Ge", "Ge", "Ge", "Ge", "Zr", "Ge", "Ge", "Ge", "Ge", "Ge", "Ge", "Ge", "Ge", "Ge", "Ge", "Ge", "Rh", "Rh", "Zr", "Rh", "Rh", "Ge", "Zr", "Zr", "Ge", "Zr", "Zr", "Zr", "Zr", "Zr", "Rh", "Rh", "Zr", "Rh", "Rh", "Zr", "Zr", "Zr", "Zr", "Zr", "Zr", "Zr", "Zr", "Zr", "Rh", "Rh", "Zr", "Zr", "Rh", "Rh", "Zr", "Zr", "Zr", "Zr", "Zr", "Zr", "Rh", "Rh", "Zr", "Zr", "Rh", "Rh", "Zr", "Zr"], "cartesian_positions_angstrom": [[-3.651, -2.018, -15.598], [-4.617, 3.128, -15.489], [-5.615, -3.779, -14.904], [-7.838, 3.904, -14.838], [-3.075, 7.47, -14.757], [-0.872, -0.136, -14.718], [-6.971, -1.332, -14.711], [-6.55, 1.41, -14.668], [-1.903, 5.004, -14.677], [-2.259, 2.29, -14.525], [-4.97, 5.81, -13.844], [-4.121, 0.362, -13.77], [-7.832, -4.204, -13.147], [-8.891, 0.949, -13.171], [-5.169, -2.309, -12.835], [-2.323, -1.843, -12.848], [-7.151, 5.454, -12.537], [-9.233, 3.604, -12.497], [-5.903, 2.796, -12.359], [-8.566, -1.632, -12.247], [-1.854, 0.589, -12.132], [-6.402, -0.042, -12.075], [-2.915, 6.402, -11.973], [-2.789, 3.451, -11.782], [-5.104, 5.113, -11.009], [-4.152, 0.911, -11.007], [-3.762, -2.613, -10.473], [-2.559, 9.09, -10.542], [-7.748, 1.819, -10.649], [-0.594, 2.057, -10.567], [-8.01, 4.755, -10.282], [-8.66, -0.467, -9.644], [-3.524, 6.682, -9.395], [-5.928, 3.408, -8.752], [-1.904, 3.444, -8.769], [-6.009, -3.36, -8.731], [-4.132, 0.086, -8.648], [-7.97, -6.773, -8.375], [-6.398, 1.009, -7.911], [-3.904, 4.637, -7.888], [-3.916, -2.316, -7.791], [-1.567, 8.171, -7.78], [-7.976, -2.233, -7.751], [-2.075, 1.202, -7.729], [-7.851, 4.754, -7.646], [-8.027, -2.317, -5.325], [-2.007, 8.11, -5.325], [-6.02, 1.158, -5.325], [-8.027, 4.634, -5.325], [-2.007, 1.158, -5.325], [-4.013, 4.634, -5.325], [-4.013, -2.317, -5.325], [-6.02, -1.158, -4.506], [-8.027, 2.317, -4.506], [-4.013, 2.317, -4.506], [-6.02, 5.793, -4.506], [-8.027, -4.634, -4.506], [-2.007, 5.793, -4.506], [-2.007, -1.158, -4.506], [-6.02, -1.158, -2.048], [-8.027, 2.317, -2.048], [-4.013, 2.317, -2.048], [-6.02, 5.793, -2.048], [-8.027, -4.634, -2.048], [-2.007, 5.793, -2.048], [-2.007, -1.158, -2.048], [-4.013, 0.0, -1.229], [-6.02, 3.476, -1.229], [-2.007, 3.476, -1.229], [-4.013, 6.951, -1.229], [-6.02, -3.476, -1.229], [-8.027, 0.0, -1.229], [-2.007, 10.427, -1.229], [-4.013, 0.0, 1.229], [-6.02, 3.476, 1.229], [-2.007, 3.476, 1.229], [-4.013, 6.951, 1.229], [-6.02, -3.476, 1.229], [-8.027, 0.0, 1.229], [0.0, 0.0, 1.229], [-2.007, 1.158, 2.048], [-4.013, 4.634, 2.048], [-8.027, -2.317, 2.048], [-2.007, 8.11, 2.048], [-4.013, -2.317, 2.048], [-6.02, 1.158, 2.048], [-8.027, 4.634, 2.048], [-2.007, 1.158, 4.506], [-4.013, 4.634, 4.506], [-8.027, -2.317, 4.506], [-2.007, 8.11, 4.506], [-4.013, -2.317, 4.506], [-6.02, 1.158, 4.506], [-8.027, 4.634, 4.506], [-8.027, -4.634, 5.325], [-2.007, 5.793, 5.325], [-6.02, -1.158, 5.325], [-8.027, 2.317, 5.325], [-2.007, -1.158, 5.325], [-4.013, 2.317, 5.325], [-6.02, 5.793, 5.325], [-2.002, 5.784, 7.721], [-5.99, -1.151, 7.735], [-8.033, 2.256, 7.765], [-8.014, -4.564, 7.807], [-4.001, 2.276, 7.828], [-5.989, 5.796, 7.829], [-2.046, -1.123, 7.888], [-6.042, 3.431, 8.557], [-5.976, -3.426, 8.61], [-2.029, 3.508, 8.624], [-8.023, -0.103, 8.602], [-7.94, -6.881, 8.593], [-3.936, 6.899, 8.719], [-4.135, 0.023, 8.869], [-3.333, 9.117, 10.737], [-8.115, -1.072, 10.877], [-6.207, -2.749, 10.962], [-6.612, 3.341, 10.937], [-2.055, 4.21, 10.978], [-9.129, 3.701, 11.01], [-3.635, 6.232, 11.223], [-4.85, 0.435, 11.302], [-2.443, 1.005, 11.539], [-5.894, 5.573, 11.745], [-8.723, 1.355, 12.172], [-7.574, -4.326, 12.299], [-6.266, 1.932, 12.969], [-1.915, 2.899, 13.113], [-6.52, -0.819, 13.21], [-5.32, -3.352, 13.196], [-3.013, 7.89, 13.144], [-3.384, -1.601, 13.341], [-1.548, 5.634, 13.363], [-0.576, 0.241, 13.44], [-4.402, 3.658, 13.461], [-7.611, 4.28, 13.519], [-3.84, 1.032, 14.034], [-4.84, 6.239, 14.26], [-8.616, 1.463, 14.935], [-7.634, -3.727, 14.984], [-6.093, 0.549, 15.669], [-1.63, 1.454, 15.729], [-4.844, -1.91, 15.754], [-2.542, 6.623, 15.781], [-7.129, 5.771, 15.774], [-2.854, 3.907, 15.784], [-1.868, -1.351, 15.793], [-5.833, 3.266, 15.85], [-9.139, 3.948, 16.523], [-8.092, -1.19, 16.51], [-3.88, 0.978, 17.323], [-4.879, 6.202, 17.442], [-7.161, 1.656, 18.162], [-6.129, -3.538, 18.187], [-5.868, -0.794, 18.163], [-6.91, 4.437, 18.186], [-1.102, 2.799, 18.204], [-2.125, 8.002, 18.223], [-1.382, 0.063, 18.197], [-2.315, 5.25, 18.205], [-4.358, 3.498, 18.996], [-3.357, -1.691, 19.018], [-9.14, 3.883, 19.785], [-8.147, -1.272, 19.804], [-2.335, 1.149, 20.644], [-3.372, 6.357, 20.66], [-3.13, 9.121, 20.703], [-2.062, 3.889, 20.643], [-6.356, 5.739, 20.644], [-5.362, 0.612, 20.57], [-6.675, 3.053, 20.56], [-5.602, -2.18, 20.631], [-7.59, -3.982, 21.417], [-8.668, 1.227, 21.49]]}}], "notes_on_the_results": {"notes": ["at electron barriers under 0.28 eV the Fermi level is inside r²SCAN's own conduction band, whose electrons may hold the barrier up", "at hole barriers under 0.02 eV the Fermi level is inside r²SCAN's own valence band, whose holes may hold the barrier up", "in all of its cells the two crystals have mixed, so the interface isn't abrupt: the barrier there is that of the mixed layer found, and not of the contact's own crystal and face, and the interface energy includes the heat of that reaction, as far as this thin cell and short search let it go", "the search could add or remove atoms at the chemical potentials given, as if from a reservoir, and the interface energy includes what that gained; had the two crystals been their only source, with pure elements left over, the same cells would give −0.37 J/m², or less if those elements reacted in turn"]}, "run_times": ["structure search with the learned potential PET-MAD, 5 runs (175 to 199 atoms): 677 to 798 s each on 16 vCPUs (AMD EPYC).", "r²SCAN relaxation in our DFT code, 3 runs (175 to 192 atoms): 282 to 556 s each on 60 vCPUs (AMD EPYC).", "r²SCAN single point in our DFT code (192 atoms): 1,207 s on 60 vCPUs (AMD EPYC).", "r²SCAN single point in our DFT code, 2 runs (175 to 176 atoms): 263 to 284 s each on 60 vCPUs (AMD EPYC)."]}